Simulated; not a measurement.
{"formula": "ScInF4", "space_group": "C2/c", "property": "point defect", "of": {"defect": "F vacancy", "site": ["F", "8f", 0.1078, 0.1024, 0.9403]}, "method": {"name": "r²SCAN supercell at one k-point, searched from several starting structures in PBEsol, corrected for its size, and set against HSE06's band edges", "program": "VASP 6.6.1, with our DFT code for the band edges and the permittivity, and pydefect 0.10.1 for the correction", "known_error": "Seven anion vacancies' levels were 0.6 eV from measured ones on average; formation energies were 0.5 eV off for Schottky and Frenkel pairs, nearly all in halides, and a like calculation of neutral oxygen vacancies was 0.8 eV off."}, "notes": ["The remaining notes are on the crystal's structure and ground state.", "The gap of a halide in r²SCAN is typically 25 to 35% too narrow, by our tests."], "caution": "Some of these results are doubtful; see the notes after them.", "structure": {"cell": {"a": 13.426, "b": 5.235, "c": 5.733, "beta": 106.05}, "sites": [["Sc", "4c", 0.25, 0.25, 0], ["In", "4e", 0, 0.2521, 0.25], ["F", "8f", 0.1078, 0.1024, 0.9403], ["F", "8f", 0.2084, 0.4564, 0.6865]], "relaxed_in": "r²SCAN", "starting_structure": "a calculated one from the Alexandria database"}, "values": {"host_band_gap_eV": 3.67, "stable_charges": [1, 0, -1], "further_charges_may_be_stable": true, "transition_levels": [{"charges": "+1/0", "above_valence_band_eV": 2.01, "below_conduction_band_eV": 1.66}, {"charges": "0/-1", "above_valence_band_eV": 2.5, "below_conduction_band_eV": 1.17}], "formation_energy_with_fermi_level_at_valence_band_top_eV": {"+1": -0.03, "0": 1.99, "-1": 4.49}, "formation_energy_with_fermi_level_in_mid_gap_eV": 1.81, "growth_for_these_energies": {"favours_the_defect": "most", "chemical_potentials_from_elements_at_0_K_eV": {"F": -3.75}, "in_equilibrium_with": ["the phases into which the crystal would decompose, in its place", "elemental In", "solid InF₂ from Alexandria"]}, "unpaired_electrons": {"+1": 0, "0": 1, "-1": 0}, "capture_of_a_carrier": {"charge_before": 0, "captures": "hole", "zero_phonon_line_eV": 2.01, "relaxation_energy_eV": 1.05, "mean_phonon_energy_meV": 29, "huang_rhys_factor": null, "classical_barrier_to_nonradiative_capture_eV": 0.22, "emission_peak_if_radiative_eV": 0.96, "emission_width_at_300_K_eV": 0.58}}, "ground_state": {"method": "r²SCAN", "program": "our DFT code", "energy_above_hull_meV_per_atom": 16, "magnetic_order": "none"}, "notes_on_the_results": {"notes": ["Charges from +1 to −3 were calculated, in a supercell of 60 atoms whose images lie 10.3 Å apart. There, at one mean-value k-point, away from Γ, VASP relaxed 15 defect structures with PBEsol, and then, with r²SCAN, the best at each charge that the defect held. A relaxation stops, often at its first step in the second functional, once it is predicted to gain under 4 meV more in the first or 8 meV in the second, and that gain is counted. One that runs out of steps may have up to 50 meV left. The size correction (after Kumagai and Oba) uses a static permittivity of 13 to 39 by axis. Of two sites it is on the one that is lowest at a charge of +1, by 0.78 eV in PBEsol. Its other charges were started only there, and on another site its levels may differ.", "Aligned by the mean electrostatic potential, HSE06's valence-band top lies 0.20 eV below r²SCAN's, and its conduction-band bottom 0.46 eV above r²SCAN's, whose gap is 3.00 eV with the supercell's settings. Unless it is said below, a deep level stays put while those edges move, so its depth changes by that edge's shift.", "At a charge of +1, its nearest Sc (at first 2.00 Å away) moves about 0.4 Å outwards, and its nearest In (at first 2.42 Å away) moves about 0.3 Å outwards. At a charge of 0, with one unpaired electron and 77% of the atoms' spin on two In and one Sc, its nearest Sc (at first 2.00 Å away) moves about 0.1 Å outwards, and its nearest In (at first 2.42 Å away) moves about 0.55 Å inwards. At a charge of −1, its nearest Sc (at first 2.00 Å away) moves about 0.05 Å inwards, and its nearest In (at first 2.42 Å away) moves about 0.55 Å inwards. At a charge of −3, one In atom nearby moves 1.1 Å towards the site, and then has 3 F at 2.40 to 2.92 Å, while 2 other In atoms move 0.6 to 0.9 Å towards the site.", "These energies put the crystal 16 meV per atom above its competing phases of other formulas, which is within the functional's error, so it is taken as level with them, which narrows the chemical potentials' range or fixes them.", "At a charge of 0 the defect can capture a hole from the valence-band top, which frees 2.01 eV. The atoms then move, by 10.9 amu^½ Å in mass-weighted distance, and give 1.05 eV to phonons, so the emission peaks at 0.96 eV. Of that relaxation, 0.48 eV is the correction for the cell's size, mostly for the ions' polarisation beyond it. The motion and its forces are only those within the cell. By the forces that set off that motion, the phonons' mean energy is 29 meV, and so the Huang–Rhys factor is 37. That makes the band 0.41 eV wide at half its height in the cold, and 0.58 eV at 300 K. The two states' parabolas cross 0.22 eV up, which is the classical barrier to capture without light. Any error in HSE06's gap passes into these energies. Stiff modes rule the phonons' mean energy, and far softer ones the atoms' motion, so that Huang–Rhys factor can't be trusted. The hole is taken from its band's edge, though by this method it first traps itself in this crystal, by 0.72 eV, which would lower the zero-phonon line by as much. In our tests in GaN, this method's emission peaks were 0.15 to 0.9 eV too low.", "At a charge of −3 the defect has more electrons than its kind usually holds. The extra electrons may be trapped on the host's atoms beside it, and no run shows whether they would be lower if trapped far away.", "At a charge of −3, but for the move of the conduction-band bottom to HSE06's, electrons are bound hardly more deeply than in the perfect crystal, if at all, and may lie on the host. So that charge isn't counted. Whether a charge more negative than −1 is stable isn't known, since that turns on an energy that this method can't give.", "These numbers aren't settled, and are only for information. With the Fermi level at the valence-band top, the formation energy came out at 7.63 eV at a charge of −2 and 10.76 eV at −3. Counted from the valence-band top, the runs put the level (−1/−3) at 3.14 eV.", "F₂ is taken as no richer than at 1000 K and 1 bar, and all else is at 0 K. With the Fermi level less than 0.03 eV above the valence-band top its energy is below zero, so it would form until it had pushed the Fermi level back.", "By this method, the last electron at a charge of −1 is bound hardly more deeply, if at all, than one that traps itself in the perfect crystal, which gains 1.08 eV with its self-interaction avoided. So it may belong or pass to the host, and that charge may not be stable. Only the nearest neighbours are listed, so longer bonds may be left out. HSE06 often makes so wide a gap too narrow, by a few tenths of an eV or, in the widest, by over 2 eV, so levels may lie further from one edge or both than is given, and one just inside the true gap may be missed. The edges' error also passes into the formation energies of charged states, and of those with a shallow or localised carrier."]}, "run_times": {"this_property": ["Our DFT code, r²SCAN single point (12 atoms, 48 k-points): 6 s on 4 vCPUs (AMD EPYC).", "Our DFT code, HSE06 single point with band energies (12 atoms, 48 k-points, bands at 2 k-points): 67 s on 16 vCPUs (AMD EPYC).", "Our DFT code, r²SCAN single point with band energies (12 atoms, 100 k-points, bands at 4 k-points): 9 s on 4 vCPUs (AMD EPYC).", "Our DFT code, r²SCAN DFPT Γ-point phonons, permittivity and Born charges with their ground state (12 atoms, 75 k-points, further k-points of its own for the field's response): 51 s on 16 vCPUs (AMD EPYC).", "pydefect, finite-size charge corrections, 18 runs: 2 to 4 s each on 4 vCPUs, summing to 51 s.", "Its runs, timed or not, include those on the perfect crystal, and any on an element, but not those behind its hull of competing phases."]}}